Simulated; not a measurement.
{"formula": "CuMnO2", "space_group": "C2/m", "property": "the elastic constants, and the bulk, shear and Young's moduli", "method": {"name": "small strains, starting from the crystal as relaxed in r²SCAN+rVV10", "program": "our DFT code", "run_in": "r²SCAN+rVV10", "as_run": ["Our DFT code strained the relaxed crystal, in r²SCAN+rVV10."], "by_quantity": ["bulk modulus: r²SCAN+rVV10, Hill's mean"], "in_general": "The cell is strained slightly along each independent direction, its atoms are relaxed, and the elastic constants are read from the stresses, in the ground state's own method and magnetic order. The moduli are Hill's means for a dense polycrystal at 0 K. They say how a perfect crystal gives at first, and nothing of when it yields or breaks. Our DFT code, VASP or ABINIT gives the forces and stresses, and our own scripts fit the constants to them. Outside our DFT code they also relax the atoms, and they correct VASP's stress for its cutoff."}, "notes": ["Our DFT code strained the relaxed crystal, in r²SCAN+rVV10."], "caution": "Some of these results are doubtful; see the notes after them.", "values": {"bulk_modulus_in_GPa": 136, "shear_modulus_in_GPa": 45, "Young's_modulus_in_GPa": 122}, "structure": {"cell": {"a": 5.536, "b": 2.863, "c": 5.864, "beta": 103.69}, "sites": [["Cu", "2a", 0, 0, 0], ["Mn", "2d", 0, 0.5, 0.5], ["O", "4i", 0.0937, 0, 0.3195]], "relaxed_in": "r²SCAN+rVV10", "starting_structure": "a calculated one from the Materials Project"}, "notes_on_the_results": {"notes": ["Elastic constants in GPa (atoms relaxed under strains of about 1%, x along a and y in the plane of a and b, averaged over magnetic domains): C₁₁ = 140, C₁₂ = 63.3, C₁₃ = 99.8, C₂₂ = 270, C₂₃ = 119, C₃₃ = 413, C₄₄ = 28.7, C₅₅ = 18.5, C₆₆ = 44.3, C₁₅ = 1.5, C₂₅ = 0.2, C₃₅ = 4.7, C₄₆ = −2.8.", "A polycrystal, by Hill's mean: bulk modulus 136 GPa, shear modulus 45.1 GPa, Young's modulus 122 GPa, Poisson's ratio 0.35. The crystal is so anisotropic that the mean is only a rough guide, since Reuss's and Voigt's bounds put the shear modulus between 35.8 and 54.4 GPa."]}, "run_times": {"this_calculation": ["Our DFT code, r²SCAN+rVV10 relaxation in a fixed cell for the elastic constants, 13 runs (8 atoms, 637 k-points, spin-polarised): from 17 s (1 step) to 56 s (4 steps) on 16 vCPUs, summing to 7.3 min."]}}